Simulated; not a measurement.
{"formula": "C7H6N2S3", "space_group": "P2_1/c", "property": "effective masses", "method": {"name": "r²SCAN+rVV10 without spin–orbit coupling or phonons, as the bare bands' conductivity masses, averaged over each edge's carriers at 300 K", "program": "The DFT code and BoltzTraP2 26.3.1", "known_error": "We have no test on crystals of molecules or on bands as narrow as its electrons', whose masses depend strongly on the functional, and whose real carriers often hop as small polarons."}, "notes": ["A carrier's mass is the harmonic mean over directions.", "The distance to the next band is the least at one k-point, among the states within 0.1 eV of the edge.", "Coordinates of k are in the reciprocal axes of the conventional cell."], "caution": "The crystal's structure or ground state is in some doubt; see the notes after the results.", "structure": {"cell": {"a": 5.69, "b": 7.405, "c": 20.219, "beta": 101.95}, "sites": [["C", "4e", 0.0641, 0.1009, 0.378], ["C", "4e", 0.0685, 0.0707, 0.3103], ["C", "4e", 0.1276, 0.6187, 0.2401], ["C", "4e", 0.1418, 0.6821, 0.1046], ["C", "4e", 0.3307, 0.6968, 0.2228], ["C", "4e", 0.3375, 0.7281, 0.1552], ["C", "4e", 0.4386, 0.658, 0.354], ["H", "4e", -0.015, 0.7392, 0.0068], ["H", "4e", 0.2237, 0.0058, 0.2974], ["H", "4e", 0.2177, 0.0095, 0.4719], ["H", "4e", 0.2787, 0.7127, 0.5278], ["H", "4e", 0.3875, -0.014, 0.4148], ["H", "4e", 0.4941, 0.7114, 0.6415], ["N", "4e", 0.1454, 0.7059, 0.0369], ["N", "4e", 0.2587, 0.062, 0.4291], ["S", "4e", 0.1503, 0.5773, 0.326], ["S", "4e", 0.4246, 0.156, 0.065], ["S", "4e", 0.4322, 0.2411, 0.2098]], "relaxed_in": "r²SCAN+rVV10", "starting_structure": "a measured one from the Crystallography Open Database"}, "values": {"electron_mass_mₑ": 6.1, "electron_masses_by_direction_mₑ": {"along a": 2.5, "normal to the ab plane": 17, "along b": 30}, "electron_density_of_states_mass_mₑ": 8.5, "effective_density_of_conduction_states_at_300_K_per_cm3": 6.2e+20, "conduction_bottom_at": "zone-boundary point k = (0.5, 0, −0.5)", "distance_to_the_next_conduction_band_eV": 0.0, "hole_mass_mₑ": 1.7, "hole_masses_by_direction_mₑ": {"at 16° from the normal to the ab plane": 0.8, "along b": 3.1, "at 16° from a": 4.8}, "hole_density_of_states_mass_mₑ": 2.1, "effective_density_of_valence_states_at_300_K_per_cm3": 7.7e+19, "valence_top_at": "Γ", "distance_to_the_next_valence_band_eV": 0.05}, "ground_state": {"method": "r²SCAN+rVV10", "program": "dft", "energy_above_hull_meV_per_atom": 179, "magnetic_order": "none"}, "notes_on_the_results": {"notes": ["Two bands meet at the conduction bottom, to within 5 meV.", "The remaining notes are on the crystal's structure and ground state.", "In our tests on crystals of molecules, so narrow a gap in r²SCAN+rVV10 was typically 25 to 40% narrower than HSE06's, which may itself be too narrow."]}, "run_times": {"this_property": ["r²SCAN+rVV10 single point with band energies, 7 runs (72 atoms, 12 k-points): from 16 s (bands at 1 k-point) to 2.0 min (bands at 320 k-points) on 16 vCPUs, summing to 7.2 min.", "BoltzTraP2, band interpolation and Boltzmann transport (72 atoms, 8 bands, 565 irreducible k-points): 12 s on 4 vCPUs (Intel Xeon).", "Together these used 1.9 vCPU-hours."]}}